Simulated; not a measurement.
{"formula": "CsPbGaF6", "space_group": "P312", "property": "Bader charges", "method": {"name": "r²SCAN, with Bader's analysis of the density", "program": "our DFT code", "known_error": "In our tests on over 100 crystals, our DFT code's and VASP's mean charges of an element differed by 0.01 e in the median, and by about 0.3 e at most, in perchlorates, where our DFT code's match a calculation with all the electrons."}, "notes": ["A Bader charge is not an oxidation state: in a salt it's usually smaller, and in an alloy it also counts how the atoms share the space.", "Our own script averages the atoms' charges, and gives any maximum of the density on a bond between two like atoms of a non-metal or metalloid to those atoms.", "The values leave out spin–orbit coupling.", "The remaining notes are on the crystal's structure and ground state.", "Without spin–orbit coupling, the gap in r²SCAN of a halide of Tl or Pb is typically about 10% too narrow.", "With spin–orbit coupling a gap in r²SCAN is usually too narrow, so it needn't be nearer the real one than the gap without."], "values": {"mean_charges_e": {"Cs": 0.95, "Pb": 1.61, "Ga": 2.18, "F": -0.79}, "mean_basin_volumes_Å3": {"Cs": 38.4, "Pb": 23.8, "Ga": 6.5, "F": 16.9}}, "structure": {"cell": {"a": 6, "c": 6.091}, "sites": [["Cs", "1a", 0, 0, 0], ["Pb", "1d", "1/3", "2/3", 0.5], ["Ga", "1f", "2/3", "1/3", 0.5], ["F", "6l", 0.4136, 0.0659, 0.6789]], "relaxed_in": "r²SCAN", "starting_structure": "a calculated one from the Alexandria database"}, "ground_state": {"method": "r²SCAN", "program": "our DFT code", "energy_above_hull_meV_per_atom": 53, "magnetic_order": "none"}, "notes_on_the_results": {"notes": ["The basins leave out 10% of the cell, where the density is under 0.001 electrons per bohr³."]}, "run_times": {"this_property": ["Our DFT code, r²SCAN single point with Bader charges (9 atoms, 6×6×6 k-mesh): 15 s on 4 vCPUs (Intel Xeon)."]}}